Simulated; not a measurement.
{"property": "XPS core-level shifts at a defect", "host": "wurtzite AlN", "formula": "AlN", "space_group": "P6_3mc", "defect": "Ga on a site of Al", "symbol": "Ga_Al(0)", "charge": 0, "series": ["Core-level shifts of the host's atoms around a guest on a site of Al in wurtzite AlN"], "method": "Every value is calculated by DFT, and not measured, in the plane-wave PAW program VASP 6.6.1. The cell has 160 sites, on a lattice from r²SCAN in our DFT code, with one mean-value k-point, a cutoff of 410 eV, a finer grid for the density than usual and the PAW files Al_GW, Ga_d_GW and N. The start is the lowest state of this charge in an earlier search of many sites, shapes and spins, in r²SCAN and HSE06. Its relaxation is in the meta-GGA r²SCAN, as a closed shell. That state's bonds, charges and core levels are used to choose at most three atoms, within 5.5 Å of the defect. On that structure, r²SCAN, the screened hybrid HSE06 and the GGA PBEsol give each one's binding energy as the difference of two total energies (ΔSCF), without and with a whole core hole. Its electron leaves the cell, the valence electrons relax, and the atoms and the other core electrons are held. The hole has no spin, and there is no spin–orbit coupling. Such an energy holds a constant of the PAW file, so only its shift is given, from a reference in the same supercell. Our own code aligns each cell with the perfect one by its far atoms' core levels, and takes out the potential of a charged defect's images, as Kumagai and Oba's point charges (Phys. Rev. B 89, 195205) in the crystal's calculated static permittivity. Bader charges are from critic2, with the smooth valence density summed in the whole density's basins, so they can differ from all-electron ones. The warm-ups start from neutral atoms' density, which in a charged cell draws a harmless warning from VASP's mixer (BRMIX).", "definitions": "A positive shift is to a higher binding energy. It's that between two peaks of one sample, with one Fermi level, in the limit of few defects. A defect that moves the Fermi level also moves all the peaks together, which isn't counted. A charged defect's own potential is counted, with no screening by free carriers or by a nearby defect of the other sign. The initial-state part is from the Kohn–Sham core level in the ground state, and the screening part is the rest, which is negative where the electrons screen the hole better than at the reference. The final state is the one that an SCF with a closed shell reached, and there are no satellites, widths or intensities. Few atoms lie beside a dilute defect, so a shift doesn't show that its peak could be seen. A small v is a vacancy.", "lab_check": "This method missed its lab check, whose mark was a mean miss of 25%. On 36 shifts of a host's atom with one or two known bonds changed, r²SCAN's mean miss was 0.63 eV, or 56% of the measured shifts' mean size (59% in HSE06 and 52% in PBEsol). Of the 34 that were measured at 0.3 eV or more, it gave 33 the right sign and 1 almost no shift, but it gave the smaller shift of Si–H in silicon the wrong sign. All are lines of O, C, Si, Ge or As, so no metal's line was checked, and none was measured at a lone defect in a bulk crystal. They are of the same bond at a surface, at an interface or in a film, where its strain, screening and charge differ. Our shift was too large in 13 of the 14 where our defect was charged (mostly O–H), and too small in 15 of the 22 where it was neutral. On 6 shifts between two forms of a guest, mostly in heavily doped or implanted samples, r²SCAN's mean miss was 2.55 eV (89%), with every sign right. Most of that miss is from two shifts in SiO₂ between forms of opposite charge, which it made about 2.5 times too large.", "known_error": "In our tests in r²SCAN, a cell about twice as large moved 35 shifts at 16 charged defects by a mean 0.02 eV (1.5% of their mean size) and at most 0.08, and 12 shifts at 6 neutral ones by a mean 0.04 eV (6%) and at most 0.15, at a deep defect in silicon. A cutoff of 600 eV with harder PAW files for the light elements moved 20 shifts by a mean 0.01 eV (0.7%). Like atoms' core levels in the perfect cells differ by up to 0.04 eV, and mostly by under 0.01, so a shift of under 0.1 eV means little. Searching 61 defects again, with three times the random moves, found a lower state at 7 of their 183 stable charges (4%).", "notes": ["Ga's own line isn't given, as this defect is the reference for Ga's other forms in this crystal.", "In our tests on a few gas molecules, the frozen core of this PAW file for Al put two Al 2p shifts a mean 0.15 eV (12%) off all-electron ΔSCF's in PySCF."], "lines": [{"line": "N 1s", "atom": "N4", "which": "the N whose bonds the defect changes most, or one of several such, which is on or near a site of its own, 1.9 Å from the nearest part of the defect", "neighbours_in_r²SCAN": "3 Al at 1.88 to 1.89 Å and 1 Ga at 1.94 Å", "Bader_charge_in_r²SCAN_e": -2.21, "against": "the line of N in the perfect crystal", "shift_eV": {"r²SCAN": 0.05, "HSE06": 0.05, "PBEsol": 0.06}, "agreement_between_methods": "The three methods agree that it's within 0.1 eV of zero. They span 0.01 eV.", "parts_in_r²SCAN_eV": {"initial_state": 0.18, "screening": -0.13}, "alignment_and_images_included_in_r²SCAN_eV": 0.01, "reference_sites_in_r²SCAN": [{"neighbours": "4 Al at 1.89 to 1.90 Å", "Bader_charge_e": -2.41}]}, {"line": "Al 2p", "atom": "Al14", "which": "of the Al at and around the defect, the one with the largest initial-state shift, which is on or near a site of its own, 3.1 Å from the nearest part of the defect", "neighbours_in_r²SCAN": "4 N at 1.88 to 1.90 Å", "Bader_charge_in_r²SCAN_e": 2.41, "against": "the line of Al in the perfect crystal", "shift_eV": {"r²SCAN": -0.03, "HSE06": -0.03, "PBEsol": -0.03}, "agreement_between_methods": "The three methods agree that it's within 0.1 eV of zero. They span 0.00 eV.", "parts_in_r²SCAN_eV": {"initial_state": -0.03, "screening": 0.0}, "alignment_and_images_included_in_r²SCAN_eV": 0.01, "reference_sites_in_r²SCAN": [{"neighbours": "4 N at 1.89 to 1.90 Å", "Bader_charge_e": 2.41}]}], "structure_in_r²SCAN": {"shape": "One Ga lies on a 4-fold site of Al, with 4 N at 1.94 to 1.95 Å.", "largest_force_eV_per_Å": 0.03, "triplet_above_the_closed_shell_at_this_structure_and_k_point_eV": 5.66, "nearest_and_most_shifted_atoms": {"columns": "atom, x, y and z (Å from the defect's middle), Bader charge (e), and initial-state shift (eV; Al 2p and N 1s) from its own site in the perfect crystal, or for one of the defect's own atoms from its reference", "rows": ["Ga1 0.000 0.000 0.000 +1.60 –", "N2 1.594 -0.921 -0.615 -2.21 +0.18", "N3 -1.595 -0.921 -0.615 -2.21 +0.18", "N4 0.000 1.842 -0.615 -2.21 +0.18", "N5 0.000 0.000 1.955 -2.22 +0.20", "Al6 0.000 1.801 2.496 +2.41 -0.02", "Al7 1.560 -0.901 2.496 +2.41 -0.02", "Al8 -1.560 -0.901 2.496 +2.41 -0.02", "Al9 0.000 1.798 -2.507 +2.41 -0.02", "Al10 -1.557 -0.900 -2.507 +2.41 -0.02", "Al11 1.557 -0.900 -2.507 +2.41 -0.02", "N12 0.000 0.000 -3.086 -2.41 +0.02", "Al13 3.115 0.000 -0.006 +2.41 -0.03", "Al14 -3.116 0.000 -0.006 +2.41 -0.03", "Al15 1.558 2.699 -0.006 +2.41 -0.03", "Al16 1.558 -2.699 -0.007 +2.41 -0.03", "Al17 -1.558 -2.699 -0.006 +2.41 -0.03"]}, "primitive_cell_Å": ["3.1071 0.0000 0.0000", "-1.5536 2.6908 0.0000", "0.0000 0.0000 4.9789"], "supercell_matrix": [[-4, 0, 0], [1, -2, 2], [2, 5, 0]], "nearest_image_Å": 12.4}, "run_times": ["r²SCAN relaxation in VASP, with core levels and a triplet's single point (160 atoms): 936 s on 16 vCPUs (AMD EPYC).", "r²SCAN relaxation of the perfect cell in VASP, with core levels (160 atoms): 212 s on 16 vCPUs (AMD EPYC).", "r²SCAN single point in VASP, and its Bader charges in critic2, 2 runs (160 atoms): 374 to 478 s each on 16 vCPUs (AMD EPYC).", "r²SCAN single points without a core hole and with each, in VASP, from a semilocal warm-up, 3 runs (160 atoms): 349 to 714 s each on 16 vCPUs (AMD EPYC, Intel Xeon).", "HSE06 single point without a core hole, in VASP, from a semilocal warm-up, 2 runs (160 atoms): 625 to 705 s each on 16 vCPUs (AMD EPYC, Intel Xeon).", "HSE06 single point with a core hole, in VASP, from a semilocal warm-up, 4 runs (160 atoms): 332 to 509 s each on 16 vCPUs (AMD EPYC, Intel Xeon).", "PBEsol single points without a core hole and with each, in VASP, from a semilocal warm-up, 3 runs (160 atoms): 110 to 234 s each on 16 vCPUs (AMD EPYC, Intel Xeon).", "PBEsol single point without a core hole, in VASP, from a semilocal warm-up (160 atoms): 184 s on 16 vCPUs (AMD EPYC)."]}